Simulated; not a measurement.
{"formula": "Sr2Fe2Ge2N", "space_group": "C2/m", "property": "magnetic moments under pressure", "method": {"name": "r²SCAN, from cells of slightly less and more volume with the shape and atoms relaxed, at 0 K", "program": "dft", "known_error": "In our tests of r²SCAN on three strongly magnetic metals, the net moment's fall with pressure was within 12% of the measured one in two of them, but three times too small in YFe₂, and in 29 crystals whose d ln m/d ln V was 1 or more, another meta-GGA found no magnetic order in half, and typically differed by a factor of two in the rest."}, "notes": ["The remaining notes are on the crystal's structure and ground state.", "r²SCAN can give a metal moments that are too large, or that the real one lacks, and can choose the wrong order."], "values": {"log_moment_slope_with_log_volume": 0.38, "hydrostatic_bulk_modulus_GPa": 52.7}, "structure": {"cell": {"a": 11.387, "b": 4.14, "c": 7.294, "beta": 127.18}, "sites": [["Sr", "4i", 0.4434, 0, 0.7068], ["Fe", "4i", 0.1846, 0, 0.0787], ["Ge", "4i", 0.177, 0, 0.7368], ["N", "2a", 0, 0, 0]], "relaxed_in": "r²SCAN", "starting_structure": "a calculated one, made by putting other elements into a structure from the Materials Project or the Crystallography Open Database and relaxing it with the learned potential PET-OMat"}, "ground_state": {"method": "r²SCAN", "program": "dft", "energy_above_hull_meV_per_atom": 0, "magnetic_order": "antiferromagnetic"}, "notes_on_the_results": {"notes": ["With 2% less and more volume (steps of 0.02 in ln V), and the shape and atoms relaxed, in the same magnetic order, the pressure changes by +1.11 and −1.00 GPa, which is a bulk modulus of 52.7 GPa. Each 1% of volume changes a by 0.28%, b by 0.15% and c by 0.26%, and the angles too.", "The integral of the spin density's size, which is 0.92 μB per atom, changes by −0.78% when squeezed and by +0.73% when stretched, so d ln m/d ln V is 0.38."]}, "run_times": {"this_property": ["r²SCAN relaxation in a fixed cell, 9 runs (14 atoms, 384 k-points, spin-polarised): from 43 s (2 steps) to 75 s (4 steps) on 16 vCPUs (AMD EPYC), summing to 8.6 min."]}}